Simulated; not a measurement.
{"formula": "YScN2", "space_group": "R-3m", "property": "elastic stiffness", "method": {"name": "r²SCAN, from the stresses under strains of about 1% with the atoms relaxed, at 0 K", "program": "dft", "known_error": "In our tests of r²SCAN on semiconductors and insulators without moments, the bulk modulus was typically 6% from the measured one (167 crystals), and the shear modulus 4%, mostly too high (57)."}, "notes": ["The constants are the independent ones, in Voigt's notation, with x along a and y in the plane of a and b.", "The first three moduli are a polycrystal's, as Hill's means of Reuss's and Voigt's bounds, and they give the sound speeds and the Debye temperature. The hydrostatic bulk modulus is a single crystal's, in the limit of zero pressure. The minimum conductivity is Cahill's estimate of what vibrations alone would carry in the same solid fully disordered, at high temperature, and isn't the crystal's.", "An elastically stable crystal can still have unstable vibrations."], "caution": "The crystal's structure or ground state is in some doubt; see the notes after the results.", "structure": {"cell": {"a": 3.326, "c": 16.288}, "sites": [["Y", "3a", 0, 0, 0], ["Sc", "3b", 0, 0, 0.5], ["N", "6c", 0, 0, 0.2452]], "relaxed_in": "r²SCAN", "starting_structure": "a calculated one from the Materials Project"}, "values": {"bulk_modulus_GPa": 187, "shear_modulus_GPa": 140, "young_modulus_GPa": 336, "poisson_ratio": 0.2, "elastically_stable": true, "elastic_constants_GPa": {"C11": 371, "C12": 98.1, "C13": 88.3, "C33": 392, "C44": 139, "C14": -11.3}, "density_g_per_cm3": 5.17, "hydrostatic_bulk_modulus_GPa": 187, "bulk_modulus_bounds_GPa": [187, 187], "shear_modulus_bounds_GPa": [139, 140], "universal_anisotropy_index": 0.03, "bulk_over_shear_modulus": 1.34, "young_moduli_along_x_y_z_GPa": [333, 333, 359], "linear_compressibilities_along_x_y_z_per_TPa": [1.8, 1.8, 1.74], "longitudinal_sound_speed_km_per_s": 8.5, "transverse_sound_speed_km_per_s": 5.2, "mean_sound_speed_km_per_s": 5.74, "debye_temperature_K": 727, "minimum_lattice_thermal_conductivity_W_per_m_K": 1.9}, "ground_state": {"method": "r²SCAN", "program": "dft", "energy_above_hull_meV_per_atom": 59, "magnetic_order": "none"}, "notes_on_the_results": {"notes": ["The remaining notes are on the crystal's structure and ground state.", "In r²SCAN, a gap as narrow as this crystal's is often half the real one, or less."]}, "run_times": {"this_property": ["r²SCAN relaxation in a fixed cell for the elastic constants, 4 runs (4 atoms, 22×22×22 k-mesh, 3 steps): 52 to 68 s each on 16 vCPUs (AMD EPYC), summing to 3.8 min."]}}